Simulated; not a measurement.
{"formula": "Ni2CoS4", "space_group": "Imma", "property": "orbital make-up of the electronic states", "method": {"name": "r²SCAN, with Löwdin's projections of the states", "program": "our DFT code", "known_error": "In our tests on 61 crystals, our DFT code and VASP agreed within 0.05 eV on a centre and 1 point on a share nine times in ten, but another choice of orbitals often changes a share by 10 to 60% of itself, and typically moves a centre by 0.1 eV, or by 0.3 for an early metal's d and 0.7 for a metal's p."}, "notes": ["Our DFT code projects the states on free atoms' orbitals, made orthogonal by Löwdin's method, and our own script averages over energy, so counts and shares are approximate.", "A shell's centre is the mean energy of the middle 80% of its filled states, over all its element's atoms, and its marks are the means around their 10% and 90% points. Its count includes its share of the bonds, so a formally empty shell has one too.", "Energies are from the Fermi level, and states are counted down to −12 eV, or −17 for S 3p. A shell may have gaps between its marks, so its centre is a mean and needn't be a level. Weight in a distant band can pull a mark far out, and the centre too.", "Densities of states are of both spins, and are converged to about 5%, except beside narrow peaks and in dips. Those at the Fermi level are averaged over about 0.1 eV, so beside a steep edge they take in its tail.", "The rest of the states lies in shells that aren't named, such as most elements' outer s, or in no orbital, as between the atoms. Most metals' empty p shells aren't projected on, so their neighbours' counts and shares take in part of that weight."], "values": {"filled_shells": {"Ni 3d": {"electrons_per_atom": 8.6, "centre_eV": -2.5, "lower_mark_eV": -4.8, "upper_mark_eV": -0.9}, "Co 3d": {"electrons_per_atom": 7.7, "centre_eV": -2.12, "lower_mark_eV": -4.8, "upper_mark_eV": -0.8}, "S 3p": {"electrons_per_atom": 4.5, "centre_eV": -4.47, "lower_mark_eV": -6.7, "upper_mark_eV": -1.4}}, "states_at_the_fermi_level_per_eV_per_atom": 0.44, "mean_states_per_eV_per_atom_in_ranges_from_the_fermi_level": {"−1.5 to 0 eV": 0.84, "−0.3 to 0 eV": 0.48, "0 to 0.3 eV": 0.32, "0 to 1.5 eV": 0.54}, "shares_at_the_fermi_level_percent": {"S 3p": 44, "Ni 3d": 35, "Co 3d": 16, "the rest": 5}, "states_at_the_fermi_level_per_eV_per_atom_of_its_element": {"Ni 3d": 0.53, "Co 3d": 0.48, "S 3p": 0.34}}, "structure": {"cell": {"a": 6.578, "b": 6.633, "c": 9.339}, "sites": [["Ni", "4a", 0, 0, 0], ["Ni", "4e", 0, 0.25, 0.6257], ["Co", "4c", 0.25, 0.25, 0.25], ["S", "8h", 0, 0.0201, 0.2427], ["S", "8i", 0.235, 0.25, 0.0101]], "relaxed_in": "r²SCAN", "starting_structure": "a calculated one from the Materials Project"}, "ground_state": {"method": "r²SCAN", "program": "our DFT code", "energy_above_hull_meV_per_atom": 0, "magnetic_order": "none"}, "notes_on_the_results": {"notes": ["Within 1.5 eV of the Fermi level the density of states, per eV and atom and averaged over about 0.1 eV, is highest (1.33) at −1.35 eV. It stays above half of that from −2.98 to −0.63 eV, which reaches beyond those 1.5 eV. Within 1.5 eV of the Fermi level it is lowest (0.30) at +0.20 eV."]}, "run_times": {"this_property": ["Our DFT code, r²SCAN single point with density of states (14 atoms, 7×7×7 k-mesh, 12×12×12 k-mesh for the density of states): 52 s on 16 vCPUs (Intel Xeon)."]}}